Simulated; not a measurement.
{"material": "amorphous Si₇₈La₂₂ oxide", "nominal_atomic_percent": {"La": 7.61, "O": 65.4, "Si": 26.99}, "how_its_cells_were_made": "The learned potential PET-MAD-S 1.6 cooled 6 melts of about 103 atoms (starting temperature 3800 to 4300 K) at 84 to 94 K/ps, with its pressure corrected to DFT's, to 45% of their starting temperature, and then to 300 K in a few ps. VASP, in r²SCAN+rVV10 without spin, then relaxed each glass's atoms and volume at 0 K. Springs kept the hot anions from pairing. So fast a quench leaves more disorder than a real glass has, and the composition may really crystallise or unmix.", "cell": "Number 6 of 6. One cell's values scatter about the glass's.", "atoms_in_the_cell": {"La": 8, "O": 68, "Si": 28}, "structure": {"method": "A learned potential's quench, last relaxed in r²SCAN+rVV10 by our DFT code.", "cubic_cell_side_angstrom": 11.346, "positions_angstrom": {"La": [[11.01, 8.5, 7.34], [7.34, 9.75, 2.87], [3.2, 4.98, 1.04], [11.03, 10.98, 3.28], [5.92, 2.49, 3.69], [5.46, 6.5, 8.84], [7.09, 5.57, 1.23], [1.61, 7.97, 2.31]], "O": [[1.52, 6.78, 0.26], [7.17, 4.49, 7.85], [11.21, 3.75, 10.97], [9.59, 1.63, 4.71], [6.24, 7.83, 7.1], [6.16, 8.11, 1.75], [2.07, 0.82, 6.65], [5.44, 10.44, 10.63], [1.49, 8.02, 9.17], [0.57, 1.74, 1.28], [5.85, 9.78, 5.11], [9.6, 7.79, 8.94], [11.33, 10.45, 8.3], [7.22, 3.09, 5.45], [9.71, 5.97, 11.0], [2.84, 1.54, 2.74], [1.76, 3.91, 2.38], [0.38, 5.76, 9.33], [2.23, 9.52, 7.34], [10.75, 10.19, 10.87], [5.46, 4.99, 5.9], [2.84, 3.35, 10.44], [6.64, 0.37, 8.68], [2.33, 3.37, 5.66], [9.09, 11.31, 9.15], [0.6, 6.28, 3.37], [8.19, 0.21, 6.57], [10.55, 4.22, 4.55], [11.29, 1.23, 10.04], [7.31, 0.61, 3.92], [4.63, 10.94, 3.08], [9.05, 10.61, 1.59], [8.34, 6.34, 3.04], [7.05, 1.07, 11.3], [9.19, 10.39, 4.49], [0.64, 10.17, 5.41], [0.52, 2.01, 3.83], [3.27, 5.67, 4.77], [7.67, 3.48, 10.37], [4.09, 8.25, 8.89], [5.02, 6.48, 0.11], [10.09, 6.84, 5.11], [3.52, 0.1, 0.75], [5.09, 3.65, 0.38], [4.62, 3.94, 8.99], [7.96, 5.62, 5.65], [7.47, 3.18, 1.66], [3.78, 8.88, 0.57], [8.91, 8.38, 0.15], [7.4, 6.66, 10.2], [3.73, 7.02, 2.26], [4.93, 1.08, 5.23], [0.04, 2.46, 6.41], [4.79, 1.53, 10.03], [3.05, 5.2, 7.43], [1.97, 10.39, 2.65], [7.74, 8.12, 4.89], [10.94, 9.0, 1.85], [2.87, 5.69, 9.75], [8.44, 2.25, 8.13], [2.81, 10.28, 9.86], [9.45, 2.0, 0.38], [5.31, 7.3, 4.62], [1.95, 3.06, 8.19], [9.62, 4.4, 8.88], [3.27, 10.32, 5.2], [0.93, 5.68, 5.93], [5.38, 4.92, 3.23]], "Si": [[10.66, 11.14, 9.56], [10.56, 4.93, 10.08], [4.7, 10.93, 4.78], [1.63, 2.37, 6.77], [8.11, 0.68, 8.1], [8.52, 6.68, 4.58], [1.56, 6.62, 10.02], [4.45, 3.05, 10.39], [4.88, 5.74, 4.53], [2.42, 4.98, 5.96], [3.2, 0.0, 2.33], [1.99, 10.62, 6.15], [6.04, 0.52, 10.16], [9.9, 9.53, 0.73], [10.81, 2.67, 4.92], [7.89, 2.43, 0.31], [11.0, 2.18, 11.32], [8.89, 7.27, 10.28], [2.74, 9.05, 8.8], [1.45, 2.4, 2.52], [6.23, 8.24, 5.59], [4.74, 7.68, 1.17], [2.95, 4.23, 8.84], [3.89, 10.26, 11.07], [8.5, 0.43, 5.0], [11.24, 5.73, 4.65], [6.99, 4.46, 6.19], [8.2, 3.66, 8.82]]}}, "density": {"method": "The volume that VASP's r²SCAN+rVV10 gave after the learned potential's quench.", "known_error": "It was 4% from the measured density (root mean square) in 45 oxide glasses and dense films.", "g_per_cm3": 3.39}, "thermal_conductivity": {"method": "Calculated by the harmonic theory of Allen and Feldman, in r²SCAN+rVV10 without spin, by our plane-wave PAW DFT code. That relaxed the cell's atoms again at its volume, to 0.003 eV/Å, and found its force constants by perturbation theory, at 500 eV and Γ. They were interpolated to 4×4×4 wavevectors, with the long-ranged forces of the Born charges. A mode's diffusivity sums its couplings to the others by the heat flux, and we gave that sum's delta function a Gaussian's standard deviation of 1.3 meV, which is four spacings of the lower half of the modes. The modes have Bose–Einstein statistics, and the structure is frozen at every temperature. Anharmonicity, the long free paths of sound waves, any electrons' heat and a film's interfaces are left out.", "known_error": "It usually reads low, and it failed its check on films. For about 55 bulk oxide glasses at room temperature, it gave a median 0.8 of the measured value, and 0.65 to 1.1 for eight in ten. About a quarter of those were measured as diffusivities, which we multiplied by our own heat capacities. For 19 oxide and nitride films the median was 0.8 too, but that range was 0.5 to 1.6, and it predicted the changes between one laboratory's films no better than assuming none. In–Zn and In–Ga–Zn oxides read 0.45 to 0.75, and no oxide of Hf or Zr could be checked. Other temperatures are nearly unchecked, and the cold values can be much lower still, as Si₃N₄'s was at 100 K.", "at_300_k_w_per_m_k": 0.723, "along_x_y_and_z_at_300_k_w_per_m_k": [0.76, 0.76, 0.65], "by_temperature_w_per_m_k": {"100 K": 0.365, "150 K": 0.501, "200 K": 0.598, "250 K": 0.67, "300 K": 0.723, "400 K": 0.797, "500 K": 0.844, "600 K": 0.874}}, "dielectric_response": {"method": "Perturbation theory in r²SCAN+rVV10 by our DFT code, on a shifted 2×2×2 mesh, with the ions' part from the harmonic modes at Γ. One soft mode can dominate that part in a cell.", "known_error": "These weren't themselves checked against measurements. In 356 oxide cells both constants were a median 2% above those of a method in VASP, whose static constant erred by about 25% against measured oxides. That one was 1.6 to 1.8 times too high for five of nine films with much La or Zr, and only 0.4 to 0.6 of the four highest measured constants, those of Nb₂O₅, SrTa₂O₆, LaLuO₃ and a bismuth borate.", "electronic_dielectric_constant": 2.68, "static_dielectric_constant": 8.23, "mean_born_charges_e": {"La": 3.9, "O": -1.81, "Si": 3.28}}, "run_times": ["r²SCAN+rVV10 relaxation, perturbation theory with a field and Allen–Feldman sums in our DFT code (104 atoms): 461 s on 16 vCPUs (AMD EPYC)."]}